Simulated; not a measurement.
{"formula": "Rb3(CO3)F", "space_group": "R-3c", "property": "electric field gradients and quadrupole couplings", "method": {"name": "r²SCAN", "program": "dft", "known_error": "In our tests on 74 crystals, 83 quadrupole couplings of various elements lay typically 10% from the measured ones, and within 25% four times in five, though small ones can be far off."}, "notes": ["The gradients are for atoms at rest. Vzz is the tensor's principal value of largest size. A coupling is the size of eQVzz/h, for the isotope's tabulated quadrupole moment Q (Stone, IAEA, INDC(NDS)-0833, 2021).", "The remaining notes are on the crystal's structure and ground state.", "The gap in r²SCAN is typically 20 to 30% too narrow, by our tests."], "caution": "Some of these results are doubtful; see the notes after them.", "values": {"sites": {"Rb": {"Vzz_1e21_V_per_m2": 4.12, "asymmetry": 0.92, "Vzz_axis": "at 90° to its shortest bond (to F)", "isotope": "87Rb", "quadrupole_coupling_size_MHz": 13.3, "highest_NQR_line_MHz": 7.52}, "C": {"Vzz_1e21_V_per_m2": 3.07, "asymmetry": 0.0}, "O": {"Vzz_1e21_V_per_m2": -12.5, "asymmetry": 0.94, "isotope": "17O", "quadrupole_coupling_size_MHz": 7.76, "highest_NQR_line_MHz": 2.07}, "F": {"Vzz_1e21_V_per_m2": 0.44, "asymmetry": 0.0}}}, "structure": {"cell": {"a": 7.809, "c": 17.018}, "sites": [["Rb", "18e", 0.4283, 0, 0.25], ["C", "6a", 0, 0, 0.25], ["O", "18e", 0.8339, 0, 0.25], ["F", "6b", 0, 0, 0]], "relaxed_in": "r²SCAN", "starting_structure": "a measured one from the Crystallography Open Database"}, "ground_state": {"method": "r²SCAN", "program": "dft", "energy_above_hull_meV_per_atom": 6, "magnetic_order": "none"}, "notes_on_the_results": {"notes": ["Where the asymmetry is near 1, Vzz's sign and axis say little."]}, "run_times": {"this_property": ["r²SCAN single point with electric field gradients (16 atoms, 5×5×5 k-mesh): 7 s on 4 vCPUs (AMD EPYC)."]}}